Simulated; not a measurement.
{"formula": "Y2Co3Si5", "space_group": "C2/c", "property": "orbital make-up of the electronic states", "method": {"name": "r²SCAN, with Löwdin's projections of the states", "program": "our DFT code", "known_error": "In our tests on 61 crystals, our DFT code and VASP agreed within 0.05 eV on a centre and 1 point on a share nine times in ten, but another choice of orbitals often changes a share by 10 to 60% of itself, and typically moves a centre by 0.1 eV, or by 0.3 for an early metal's d and 0.7 for a metal's p."}, "notes": ["Our DFT code projects the states on free atoms' orbitals, made orthogonal by Löwdin's method, and our own script averages over energy, so counts and shares are approximate.", "A shell's centre is the mean energy of the middle 80% of its filled states, over all its element's atoms, and its marks are the means around their 10% and 90% points. Its count includes its share of the bonds, so a formally empty shell has one too.", "Energies are from the Fermi level, and states are counted down to −12 eV, or −17 for Y 4d and Si 3p. A shell may have gaps between its marks, so its centre is a mean and needn't be a level. Weight in a distant band can pull a mark far out, and the centre too.", "Densities of states are of both spins, and are converged to about 5%, except beside narrow peaks and in dips. Those at the Fermi level are averaged over about 0.1 eV, so beside a steep edge they take in its tail.", "The rest of the states lies in shells that aren't named, such as most elements' outer s, or in no orbital, as between the atoms. Most metals' empty p shells aren't projected on, so their neighbours' counts and shares take in part of that weight.", "The d shell of Y is wide enough to take in part of the neighbours' states, so its weight in the filled states and at the Fermi level can be too high.", "The remaining notes are on the crystal's structure and ground state.", "r²SCAN can give a metal moments that are too large, or that the real one lacks, and can choose the wrong order."], "caution": "The crystal's structure or ground state is in some doubt; see the notes after the results.", "values": {"filled_shells": {"Y 4d": {"electrons_per_atom": 2.4, "centre_eV": -3.17, "lower_mark_eV": -8.4, "upper_mark_eV": -0.6}, "Co 3d": {"electrons_per_atom": 8.0, "centre_eV": -2.05, "lower_mark_eV": -3.9, "upper_mark_eV": -0.9}, "Si 3p": {"electrons_per_atom": 2.8, "centre_eV": -4.01, "lower_mark_eV": -8.2, "upper_mark_eV": -1.3}}, "states_at_the_fermi_level_per_eV_per_atom": 0.33, "mean_states_per_eV_per_atom_in_ranges_from_the_fermi_level": {"−1.5 to 0 eV": 0.75, "−0.3 to 0 eV": 0.37, "0 to 0.3 eV": 0.37, "0 to 1.5 eV": 0.32}, "shares_at_the_fermi_level_percent": {"Co 3d": 49, "Si 3p": 23, "Y 4d": 20, "the rest": 8}, "states_at_the_fermi_level_per_eV_per_atom_of_its_element": {"Y 4d": 0.32, "Co 3d": 0.54, "Si 3p": 0.15}}, "structure": {"cell": {"a": 10.7, "b": 11.362, "c": 5.488, "beta": 118.67}, "sites": [["Y", "8f", 0.2344, 0.135, 0.2364], ["Co", "4e", 0, 0.5045, 0.25], ["Co", "8f", 0.0996, 0.1374, 0.6273], ["Si", "4e", 0, 0.0118, 0.25], ["Si", "4e", 0, 0.2676, 0.25], ["Si", "4e", 0, 0.7163, 0.25], ["Si", "8f", 0.1608, 0.4001, 0.1632]], "relaxed_in": "r²SCAN", "starting_structure": "a calculated one from the Materials Project"}, "ground_state": {"method": "r²SCAN", "program": "our DFT code", "energy_above_hull_meV_per_atom": 0, "magnetic_order": "antiferromagnetic", "kind_of_order_is_decided_in_this_method": false}, "notes_on_the_results": {"notes": ["Within 1.5 eV of the Fermi level the density of states, per eV and atom and averaged over about 0.1 eV, is highest (1.51) at the lower end of that range. Within 1.5 eV of the Fermi level it is lowest (0.27) at +1.30 eV.", "The remaining notes are on the crystal's structure and ground state.", "The magnetic order is undecided, since the lowest states are too close to rank with confidence."]}, "run_times": {"this_property": ["Our DFT code, r²SCAN single point with density of states (40 atoms, 84 k-points, 504-point k-mesh for the density of states, spin-polarised): 5.0 min on 16 vCPUs (AMD EPYC)."]}}